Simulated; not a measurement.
{"formula": "BaHf2CuAs4", "space_group": "Cmcm", "property": "optical response and colour of a metal", "method": {"name": "r²SCAN", "program": "dft", "known_error": "In our tests on 21 metals, its reflectance near 633 nm missed the measured one by 4 percentage points in the median, but by 19 to 28 in copper, TiN and AuAl₂, and in an earlier test by 38 in VN."}, "notes": ["The spectrum is that of independent particles, without local fields or spin–orbit coupling. The free electrons' damping isn't calculated, but taken as 0.1 eV. The transitions between bands are smeared by 0.1 eV, and their lifetimes, which would smooth peaks and dips, are left out.", "A reflectance is a flat surface's at normal incidence, and the colour is that of its mirror reflection in daylight. They and ε are means over polarisations. The film is free-standing and has that mean ε, and the sunlight is AM1.5G. The sphere is far smaller than the wavelength, and a value for a range is a mean over photon energy.", "The lowest plasmon is taken as the first energy at which ε₁ rises through zero with an ε₂ under 2, or under 5 if that zero is sharp. The strongest peak of energy loss can lie far higher. Over 8 eV ε₁ often grazes zero, so the plasmon can be many eV wide, and another zero could have counted. Its energy hasn't been tested against measurement."], "structure": {"cell": {"a": 3.948, "b": 13.672, "c": 13.532}, "sites": [["Ba", "4c", 0, 0.1158, 0.25], ["Hf", "8f", 0, 0.3727, 0.0622], ["Cu", "4c", 0, 0.8398, 0.25], ["As", "4a", 0, 0, 0], ["As", "4c", 0, 0.4348, 0.25], ["As", "8f", 0, 0.2577, 0.6038]], "relaxed_in": "r²SCAN", "starting_structure": "a calculated one from the Alexandria database"}, "values": {"unscreened_plasma_energy_of_free_electrons_eV": 2.68, "least_unscreened_plasma_energy_over_polarisations_eV": 1.95, "polarisation_of_plasmon_and_onset": "along a", "lowest_plasmon_eV": 14.03, "interband_onset_eV": null, "reflectance_percent": {"450 nm": 44, "550 nm": 47, "633 nm": 44, "650 nm": 45}, "permittivity_at_633_nm": {"ε1": 7.0, "ε2": 17}, "interband_ε2": {"0.5 eV": 20, "0.75 eV": 14, "1 eV": 14, "1.25 eV": 11, "1.5 eV": 12, "2 eV": 16, "3 eV": 11, "5 eV": 8.6}, "colour_CIELAB": {"L*": 73, "a*": -1, "b*": 2, "C*": 2}, "sunlight_absorbed_by_an_opaque_piece_percent": 56, "daylight_through_a_10_nm_film_percent": 31, "width_of_hyperbolic_range_eV": 0.0, "absorption_of_a_small_sphere_in_water_um2_per_um3": {"400 to 700 nm": 15, "700 to 1350 nm": 5.5}, "mean_interband_ε2_from_800_to_2500_nm": 13}, "ground_state": {"method": "r²SCAN", "program": "dft", "energy_above_hull_meV_per_atom": 4, "magnetic_order": "none"}, "notes_on_the_results": {"notes": ["The free electrons' plasma energy is 2.68 eV (3.2 along a, 2.0 along b and 2.7 along c). The plasmon is given for light polarised along a, where the crystal conducts best. That polarisation's ε₁ first rises through zero at 0.91 eV, but with an ε₂ of 14 that is too damped to count as a plasmon. The lowest zero that is sharp, or has little loss, is the plasmon at 14.03 eV.", "Up to 8 eV, the mean ε₂ of the transitions between bands has a local peak of 17 at 1.9 eV. For light polarised along a, the ε₂ of the transitions between bands is already over 1 at 0.3 eV, the lowest energy that is looked at, so no onset is given. A clear window, in which it stays under 1 just above the plasmon, is looked for only where the plasmon lies under 5 eV.", "At 633 nm, by axis, ε is 7.1 + 11i along a, 11 + 9.5i along b and 3.4 + 29i along c. Depending on the polarisation, it reflects 38% along a, 37% along b and 58% along c, a contrast of 21 points.", "The absorption of a small sphere of it in water has no strong, clear peak between 0.5 and 5 eV, but rises to 51 μm² per μm³ by 5 eV. The sphere's plasmon needs ε₁ near −3.5 and a small ε₂.", "From 2.03 eV to 3.09 eV, ε₁ is negative for one polarisation and positive for another, and that is the widest of several such stretches. But to count as hyperbolic it has to be larger in size than ε₂ in both, and no such range is 0.05 eV wide. Within that stretch it comes nearest at 2.28 eV, where ε is 7.3 + 11i along a, 12 + 12i along b and −7.5 + 15i along c."]}, "run_times": {"this_property": ["r²SCAN single point with independent-particle optics (16 atoms, 192 k-points, 275 bands, k·p interpolation between the k-points): 6.0 min on 16 vCPUs (Intel Xeon)."]}}